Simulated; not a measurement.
{"formula": "EuMnO3", "space_group": "Pnma", "property": "relaxed structure and ground state", "method": {"name": "PBE", "program": "dft", "in_general": "The crystal is relaxed with density functional theory in a plane-wave PAW code, using PBE, a GGA functional, with spin. DFT starts from a learned potential's guess (PET-MAD or PET-OMat) where that lies near the starting structure, and from the starting structure too where the guess goes far. A few collinear magnetic orders are tried wherever a moment survives, and the relaxation keeps the starting symmetry unless such an order lowers it. All this is at 0 K, for perfectly ordered crystals, without zero-point energy, spin–orbit coupling, a Hubbard U or long-range dispersion forces.", "caveats": ["The ground state's runs didn't search the filling of the open d or f shell, so a state of lower energy, perhaps with a gap, may have been missed."]}, "notes": ["Eu's 4f electrons are in the valence. Functionals often place such levels poorly, and we haven't tested PBE on them."], "caution": "Some of these results are doubtful; see the notes after them.", "structure": {"cell": {"a": 5.462, "b": 7.672, "c": 5.425}, "sites": [["Eu", "4c", 0.0367, 0.25, 0.4934], ["Mn", "4a", 0, 0, 0], ["O", "4c", 0.4886, 0.25, 0.5661], ["O", "8d", 0.2153, 0.5348, 0.7154]], "relaxed_in": "PBE", "starting_structure": "a measured one from the Crystallography Open Database", "before_relaxation": {"space_group": "Pnma", "cell": {"a": 5.866, "b": 7.448, "c": 5.34}, "sites": [["Eu", "4c", 0.0759, 0.25, 0.4841], ["Mn", "4a", 0, 0, 0], ["O", "4c", 0.47, 0.25, 0.6], ["O", "8d", 0.1746, 0.5487, 0.7065]]}}, "values": {"volume_Å3_per_atom": 11.37, "density_g_per_cm3": 7.45, "formation_energy_eV_per_atom": -2.394, "band_gap_eV": 0.0, "magnetic_order": "ferrimagnetic", "net_spin_moment_μB_per_formula_unit": 3.05, "largest_atomic_spin_moment_μB": 6.26}, "measured": ["Measured at an unlisted temperature: a = 5.866 Å, b = 7.448 Å and c = 5.340 Å (Mori et al., Materials Letters 54, 238, 2002; COD 1531803). The relaxed volume is 2.6% smaller. In the measured cell, the relaxed fractional coordinates put every atom within 0.27 Å of its measured place. One Eu atom's 8 nearest O in the measured crystal lie at a mean of 2.46 Å, and in the relaxed one the same atoms lie at a mean of 2.54 Å. Either the calculation or the measurement may be at fault, since published coordinates are often much less sure than the cell."], "notes_on_the_results": {"notes": ["Relaxed EuMnO₃: space group Pnma, 20 atoms in the primitive cell, 11.37 Å³ per atom, 7.45 g/cm³", "Neighbours: Eu has 10 O (8 at 2.40 to 2.68 and 2 at 3.02 to 3.05 Å) [2 more O at 3.22 Å]. Mn has 6 O (2 at 1.95 and 4 at 1.96 Å) [MnO₆ octahedron]. O1 has 2 Mn at 1.95 Å (158° apart) and 4 Eu (2 at 2.40 to 2.50 and 2 at 3.02 to 3.05 Å). O2 has 2 Mn at 1.96 Å (158° apart) and 3 Eu (1 at 2.43, 1 at 2.61 and 1 at 2.68 Å). The shortest Eu–Mn distance is 3.18 Å, Eu–Eu 3.80 Å and Mn–Mn 3.84 Å.", "DFT ends in this structure both from the starting structure and from a learned potential's guess.", "Formation energy: −2.394 eV per atom, from bcc Eu (space group Im-3m, antiferromagnetic in PBE), α-Mn (space group I-43m, taken as ferrimagnetic, unlike the real metal) and O₂ molecules.", "A moment of about 6 μB marks Eu as trivalent, or nearly so. The real trivalent ion has no moment in its ground state, since its orbital moment, which is left out here, cancels its spin. PBE also puts its one empty majority-spin 4f level at or just above the Fermi level, which closes any real gap or makes it far too narrow.", "Magnetism: ferrimagnetic, with a net moment of 3.05 μB per formula unit (μ₀M = 0.625 T). Spins are opposed in all of the Eu–Mn pairs at 3.18 Å and in all at 3.30 Å. The pairs of Mn spins that O bridges at over 140° are Mn–O–Mn at 3.84 Å (158°). The moments within atomic spheres, whose radii are about 0.4 of each atom's shortest bond and so grow with it, are Eu 6.26, Mn −2.78, O1 −0.08, O2 −0.08 μB.", "This is the lowest state found from 42 collinear starts. On the structure relaxed from parallel spins, rougher runs with fewer k-points give the states these energies in meV per Eu or Mn atom, by the share of pairs that are opposed: this order (none of Mn–Mn at 3.86 Å, none of Eu–Eu at 3.81 Å, none at 3.88 Å and all of Eu–Mn at 3.19 Å), −21; none of Mn–Mn at 3.86 Å, half of Eu–Eu at 3.81 Å, half at 3.88 Å and 3/4 of Eu–Mn at 3.19 Å, −10.8; none of Mn–Mn at 3.86 Å, all of Eu–Eu at 3.81 Å, all at 3.88 Å and half of Eu–Mn at 3.19 Å, −6.0; parallel, 0; all of Mn–Mn at 3.86 Å, none of Eu–Eu at 3.81 Å, none at 3.88 Å and half of Eu–Mn at 3.19 Å, +45. With each relaxed and with the full k-points, this state lies 23 meV per Eu or Mn atom below parallel spins. The list leaves out further states, from −3.2 up.", "Band gap (PBE): none, so it is a metal. The density of states at the Fermi level, averaged over about 0.1 eV, is 1.42 per eV per atom. Its spin polarisation is 75%, in favour of the majority spin. It isn't a half-metal: the majority spin has a gap of 0.10 eV, but the Fermi level lies 0.08 eV below it."], "on_the_method": {"caveats": ["A moment of about 6 μB marks Eu as trivalent, or nearly so. The real trivalent ion has no moment in its ground state, since its orbital moment, which is left out here, cancels its spin. PBE also puts its one empty majority-spin 4f level at or just above the Fermi level, which closes any real gap or makes it far too narrow."]}}, "run_times": {"this_calculation": ["PBE single point, 27 runs (20 atoms, spin-polarised): from 13 s (36 k-points) to 1.8 min (90 k-points, light settings) on 4 vCPUs, summing to 17 min.", "PBE single point, 19 runs (spin-polarised): from 7 s to 66 s (both of those: 20 atoms, 90 k-points, light settings) on 16 vCPUs, summing to 6.7 min.", "PBE relaxation, 6 runs (20 atoms, spin-polarised): from 7 s (72 k-points, 2 steps) to 26 s (200 k-points, 6 steps) on 16 vCPUs (AMD EPYC), summing to 1.7 min.", "PBE single point (20 atoms, 90 k-points, spin-polarised, light settings): 57 s on 4 vCPUs (AMD EPYC).", "PBE single point with band energies, 2 runs (20 atoms, 392 k-points, spin-polarised): 21 s (bands at 15 k-points) and 24 s (bands at 172 k-points) on 16 vCPUs (AMD EPYC).", "Together these used 3.6 vCPU-hours."]}}